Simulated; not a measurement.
{"formula": "Sr2CrSbO6", "space_group": "Fm-3m", "property": "Bader charges", "method": {"name": "r²SCAN+U (U = 1 eV on Cr), with Bader's analysis of the density", "program": "our DFT code", "known_error": "In our tests on over 100 crystals, our DFT code's and VASP's mean charges of an element differed by 0.01 e in the median, and by about 0.3 e at most, in perchlorates, where our DFT code's match a calculation with all the electrons."}, "notes": ["A Bader charge is not an oxidation state: in a salt it's usually smaller, and in an alloy it also counts how the atoms share the space.", "Our own script averages the atoms' charges, and gives any maximum of the density on a bond between two like atoms of a non-metal or metalloid to those atoms.", "The values leave out spin–orbit coupling.", "The remaining notes are on the crystal's structure and ground state.", "In our tests on oxides, the gap in r²SCAN with a U missed measured ones by 0.5 eV on average, and was about as often too wide as too narrow.", "r²SCAN+U can choose the wrong magnetic order, or give one to a crystal that really has none."], "caution": "The crystal's structure or ground state is in some doubt; see the notes after the results.", "structure": {"cell": {"a": 7.888}, "sites": [["Sr", "8c", 0.25, 0.25, 0.25], ["Cr", "4a", 0, 0, 0], ["Sb", "4b", 0.5, 0.5, 0.5], ["O", "24e", 0.2512, 0, 0]], "relaxed_in": "r²SCAN+U (U = 1 eV on Cr)", "starting_structure": "a calculated one from the Materials Project"}, "values": {"mean_charges_e": {"Sr": 1.63, "Cr": 1.92, "Sb": 3.12, "O": -1.39}, "mean_basin_volumes_Å3": {"Sr": 15.7, "Cr": 7.5, "Sb": 8.2, "O": 12.6}}, "ground_state": {"method": "r²SCAN+U", "program": "our DFT code", "energy_above_hull_meV_per_atom": 8, "magnetic_order": "antiferromagnetic"}, "notes_on_the_results": {"notes": ["The remaining notes are on the crystal's structure and ground state.", "The crystal lies 8 meV per atom above another structure of this formula, one from the Materials Project in space group C2/m.", "In rougher runs, whose k-points may differ, another magnetic order lies only 1.3 meV per Cr above the one that is given, and has a gap in r²SCAN+U that is about 0.3 eV wider."]}, "run_times": {"this_property": ["Our DFT code, r²SCAN+U single point with Bader charges (20 atoms, 216 k-points, spin-polarised): 36 s on 16 vCPUs (AMD EPYC)."]}}